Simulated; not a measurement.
{"material": "GaN with Er on 50% of the cation sites, stress-free", "series": ["GaN with 24 X on cation sites, in a cell of 48 formula units, stress-free: the element X changes", "GaN with n Er on cation sites, in a cell of 48 formula units, stress-free: the number n changes"], "method": "Plane-wave PAW DFT in our DFT code, with static nuclei, in a neutral periodic cell of 48 formula units, Ga24Er24N48. Structures were searched with the learned potential PET-MAD, which also proposed the steps, and relaxed on r²SCAN+rVV10's forces at the k-point (¼, ¼, ¼). Values in r²SCAN, PBEsol and LDA are each relaxed again in that functional, on its own lattice, and HSE06's are single points on the r²SCAN+rVV10 structures. Energies, gaps and charges are taken on four k-points that include Γ, after a search for lower electronic states, which also tries spin in the main method, and in the others if the gap is narrow. A gap is between the last filled and the first empty level there, a defect's included. The smooth cutoff is centred at 570 eV, or 510 eV in HSE06. The cell's size and c/a are free, and it keeps its hexagonal or cubic shape. The cations are in one fixed quasi-random arrangement. The 4f shell of Er is held in the core. Coordinations are Hoppe's effective ones, with their weighted bond lengths. The layered structure is the wurtzite's own cell, relaxed with each column's mean buckling held at zero, so it needn't be a minimum. Rock salt and zinc blende have a quasi-random arrangement of their own. Two cells' levels are lined up by the mean electrostatic potential at their N atoms. There is no vibrational, surface or interface energy.", "known_errors": ["The checks against measurements give mean differences, for r²SCAN+rVV10 unless another method is named. Our marks were set beforehand. A value's is in brackets, and changes between compositions or stresses have to be within 50% of their size, with 80% going the right way.", "The lattice constant a, against AlScN and GaScN films: 0.8% off on 13 values (mark 1%); the changes are 31% off; 9 of 9 go the right way. This met our marks.", "The ratio c/a, against AlScN, AlBN, GaScN and ZnMgO films: 0.9% off on 20 values (mark 1.5%); the changes are 33% off; 12 of 12 go the right way. This met our marks.", "The HSE06 gap, against AlScN, AlBN, AlYN and ZnMgO films: 12% off on 13 values (mark 10%); the changes are 39% off; 7 of 8 go the right way. This missed our marks.", "The dopant's share past which rock salt is lower than wurtzite, against where it first appears in films: 33% off on 4 values (mark 25%). This missed our marks. It's 49% against 35 to 40% in AlScN, 37% against 58% in ZnMgO, and 19% against 30% in AlCrN.", "Other dopants weren't checked, nor the effects of vacancies or strain.", "VASP's r²SCAN+rVV10 differs by 1% on 7 energies (of 339 meV per formula unit on average).", "In undoped crystals, on 33 energies (of 350 meV per formula unit on average), the differences from the RPA are 3% for r²SCAN+rVV10, 5% for r²SCAN, 9% for PBEsol, 6% for LDA and 4% for HSE06.", "A doped cell's stress-free phases are searched twice, the second time harder. So a lower form may remain.", "Another quasi-random arrangement of the dopants changed 36 energies between phases by 5% on average, and 27 meV per formula unit at most."], "energy_over_the_wurtzite_phase_meV_per_formula_unit": {"layered hexagonal (held flat)": {"r²SCAN+rVV10": 140.8, "r²SCAN": 148.7, "PBEsol": 124.6, "LDA": 126.3, "HSE06": 149.2, "methods_agree_on_the_sign": "yes"}, "rock salt": {"r²SCAN+rVV10": 229.9, "r²SCAN": 271.0, "PBEsol": 217.4, "LDA": 211.7, "HSE06": 287.6, "methods_agree_on_the_sign": "yes"}, "zinc blende": {"r²SCAN+rVV10": 122.4, "r²SCAN": 119.9, "PBEsol": 113.1, "LDA": 115.8, "HSE06": 125.6, "methods_agree_on_the_sign": "yes"}}, "lowest_of_these": {"r²SCAN+rVV10": "wurtzite", "r²SCAN": "wurtzite", "PBEsol": "wurtzite", "LDA": "wurtzite", "HSE06": "wurtzite"}, "changes": {"from": "GaN, stress-free", "the layered hexagonal (held flat) phase's energy over the wurtzite phase's, in meV per formula unit": {"r²SCAN+rVV10": -349.4, "r²SCAN": -346.7, "PBEsol": -343.5, "LDA": -360.7, "HSE06": -340.5, "methods_agree_on_the_sign": "yes"}, "the rock salt phase's energy over the wurtzite phase's, in meV per formula unit": {"r²SCAN+rVV10": -661.4, "r²SCAN": -676.1, "PBEsol": -643.1, "LDA": -668.9, "HSE06": -667.5, "methods_agree_on_the_sign": "yes"}, "the zinc blende phase's energy over the wurtzite phase's, in meV per formula unit": {"r²SCAN+rVV10": 108.7, "r²SCAN": 105.9, "PBEsol": 101.5, "LDA": 105.0, "HSE06": 106.7, "methods_agree_on_the_sign": "yes"}, "the wurtzite phase's gap, in eV": {"r²SCAN+rVV10": -0.15, "r²SCAN": -0.12, "PBEsol": -0.07, "LDA": -0.17, "HSE06": -0.29, "methods_agree_on_the_sign": "yes"}, "the wurtzite phase's last filled and first empty levels, in eV": {"HSE06": [-0.63, -0.92]}}, "phases": {"wurtzite": {"search": "PET-MAD relaxed 51 starts, of which 51 kept this phase, and r²SCAN+rVV10 refined 2.", "r²SCAN+rVV10": {"a_A": 3.523, "c_A": 5.228, "c_over_a": 1.484, "mean_u": 0.4041, "least_and_most_buckling_of_a_column_A": [0.29, 0.68], "volume_per_cation_site_A3": 28.09, "by_element": {"Ga": {"coordination": 3.9, "bond_A": 1.975, "bader_charge_e": 1.6}, "Er": {"coordination": 4.1, "bond_A": 2.235, "bader_charge_e": 1.91}, "N": {"coordination": 3.6, "bond_A": 2.067, "bader_charge_e": -1.76}}}, "r²SCAN": {"a_A": 3.529, "c_A": 5.256}, "PBEsol": {"a_A": 3.518, "c_A": 5.23}, "LDA": {"a_A": 3.486, "c_A": 5.173}, "gap_eV": {"r²SCAN+rVV10": 2.22, "r²SCAN": 2.24, "PBEsol": 1.82, "LDA": 1.96, "HSE06": 2.97}}, "layered hexagonal (held flat)": {"r²SCAN+rVV10": {"a_A": 3.644, "c_A": 4.788, "c_over_a": 1.314, "mean_u": 0.5, "least_and_most_buckling_of_a_column_A": [0.0, 0.0], "volume_per_cation_site_A3": 27.53, "by_element": {"Ga": {"coordination": 3.6, "bond_A": 1.995, "bader_charge_e": 1.6}, "Er": {"coordination": 4.7, "bond_A": 2.27, "bader_charge_e": 1.92}, "N": {"coordination": 3.7, "bond_A": 2.103, "bader_charge_e": -1.76}}}, "r²SCAN": {"a_A": 3.65, "c_A": 4.818}, "PBEsol": {"a_A": 3.648, "c_A": 4.76}, "LDA": {"a_A": 3.615, "c_A": 4.71}, "gap_eV": {"r²SCAN+rVV10": 1.46, "r²SCAN": 1.47, "PBEsol": 1.08, "LDA": 1.24, "HSE06": 2.14}, "last_filled_and_first_empty_levels'_shifts_from_the_wurtzite_phase_eV": {"HSE06": [0.69, -0.13]}}, "rock salt": {"search": "PET-MAD relaxed 75 starts, of which 54 kept this phase, and r²SCAN+rVV10 refined 5.", "r²SCAN+rVV10": {"a_A": 4.628, "volume_per_cation_site_A3": 24.78, "by_element": {"Ga": {"coordination": 4.1, "bond_A": 2.061, "bader_charge_e": 1.58}, "Er": {"coordination": 5.7, "bond_A": 2.355, "bader_charge_e": 1.95}, "N": {"coordination": 4.5, "bond_A": 2.183, "bader_charge_e": -1.76}}}, "r²SCAN": {"a_A": 4.675}, "PBEsol": {"a_A": 4.618}, "LDA": {"a_A": 4.574}, "gap_eV": {"r²SCAN+rVV10": 1.69, "r²SCAN": 1.59, "PBEsol": 1.24, "LDA": 1.32, "HSE06": 2.4}, "last_filled_and_first_empty_levels'_shifts_from_the_wurtzite_phase_eV": {"HSE06": [0.59, 0.03]}}, "zinc blende": {"search": "PET-MAD relaxed 51 starts, of which 51 kept this phase, and r²SCAN+rVV10 refined 2.", "r²SCAN+rVV10": {"a_A": 4.838, "volume_per_cation_site_A3": 28.31, "by_element": {"Ga": {"coordination": 4.0, "bond_A": 1.987, "bader_charge_e": 1.58}, "Er": {"coordination": 4.0, "bond_A": 2.215, "bader_charge_e": 1.88}, "N": {"coordination": 3.6, "bond_A": 2.068, "bader_charge_e": -1.73}}}, "r²SCAN": {"a_A": 4.851}, "PBEsol": {"a_A": 4.836}, "LDA": {"a_A": 4.789}, "gap_eV": {"r²SCAN+rVV10": 2.08, "r²SCAN": 2.1, "PBEsol": 1.66, "LDA": 1.81, "HSE06": 2.84}, "last_filled_and_first_empty_levels'_shifts_from_the_wurtzite_phase_eV": {"HSE06": [-0.07, -0.19]}}}, "r²SCAN+rVV10_structure_of_the_wurtzite_phase": {"cell_A": [[10.569, 0.0, 0.0], [0.0, 12.204, 0.0], [0.0, 0.0, 10.455]], "fractional_positions": {"Ga": "0.9936 0.0067 0.9997; 0.1662 0.2396 0.9982; 0.9982 0.0216 0.5045; 0.1411 0.2592 0.5108; 0.9919 0.1775 0.7582; 0.1546 0.4081 0.7592; 0.9888 0.6615 0.2620; 0.9878 0.4847 0.5181; 0.9943 0.6564 0.7478; 0.3392 0.1822 0.2669; 0.5031 0.4105 0.2645; 0.5183 0.2526 0.5115; 0.5205 0.9227 0.2603; 0.5086 0.9303 0.7514; 0.8331 0.2510 0.9958; 0.6750 0.0125 0.5081; 0.8335 0.2506 0.5167; 0.6765 0.1693 0.7529; 0.8278 0.4108 0.7539; 0.6641 0.4899 0.0017; 0.8331 0.9133 0.2715; 0.6809 0.4911 0.5100; 0.8299 0.7036 0.5152; 0.6816 0.6549 0.7640", "Er": "0.9941 0.1648 0.2412; 0.1541 0.4083 0.2383; 0.9874 0.4926 0.9771; 0.1562 0.7510 0.0084; 0.1555 0.9279 0.2411; 0.1418 0.7538 0.4886; 0.1622 0.9273 0.7529; 0.3429 0.0146 0.0129; 0.5038 0.2554 0.9907; 0.3438 0.0100 0.4755; 0.3286 0.1737 0.7237; 0.5096 0.4218 0.7312; 0.3348 0.4916 0.0026; 0.5060 0.7528 0.9762; 0.3383 0.6707 0.2600; 0.3239 0.4829 0.4881; 0.5221 0.7555 0.5144; 0.3216 0.6644 0.7356; 0.6899 0.0000 0.9879; 0.6636 0.1621 0.2529; 0.8238 0.4201 0.2541; 0.8439 0.7557 0.9966; 0.6695 0.6666 0.2390; 0.8409 0.9156 0.7081", "N": "0.9704 0.9943 0.1871; 0.1820 0.2305 0.1875; 0.9905 0.1768 0.4532; 0.1329 0.4082 0.4481; 0.0047 0.0313 0.6895; 0.1381 0.2605 0.6955; 0.9975 0.1696 0.9513; 0.1620 0.3946 0.9528; 0.9892 0.5162 0.1867; 0.1489 0.7444 0.2320; 0.9793 0.6381 0.4510; 0.1478 0.9363 0.4533; 0.9944 0.4919 0.7118; 0.1382 0.7501 0.7031; 0.0004 0.6637 0.9297; 0.1599 0.9330 0.9760; 0.3577 0.0164 0.2343; 0.4889 0.2587 0.2069; 0.3332 0.1988 0.4644; 0.5247 0.4095 0.4617; 0.3494 0.9918 0.6937; 0.5225 0.2447 0.7007; 0.3221 0.1787 0.9334; 0.5117 0.4261 0.9375; 0.3420 0.4892 0.2315; 0.5013 0.7712 0.2009; 0.3352 0.6702 0.4789; 0.5328 0.9280 0.4473; 0.3090 0.4843 0.7047; 0.5234 0.7499 0.7284; 0.3266 0.6652 0.9548; 0.5079 0.9287 0.9348; 0.6789 0.9841 0.2014; 0.8273 0.2545 0.1811; 0.6747 0.1716 0.4633; 0.8325 0.4066 0.4673; 0.6618 0.0124 0.6989; 0.8320 0.2523 0.7036; 0.6841 0.1733 0.9416; 0.8099 0.4029 0.9412; 0.6430 0.4903 0.1883; 0.8495 0.7584 0.2120; 0.6776 0.6442 0.4494; 0.8387 0.9345 0.4634; 0.6912 0.5061 0.6945; 0.8341 0.7263 0.6960; 0.6804 0.6458 0.9545; 0.8635 0.9217 0.9187"}}, "run_times": ["one phase's search with PET-MAD, and its r²SCAN+rVV10 relaxations in our DFT code, 3 runs (96 atoms): 200 to 639 s each on 4 vCPUs (AMD EPYC).", "one phase's search with PET-MAD, and its r²SCAN+rVV10 relaxations in our DFT code, 3 runs (96 atoms): 164 to 484 s each on 8 vCPUs (AMD EPYC).", "one route's r²SCAN+rVV10 relaxations and elastic bands in our DFT code, with starts and steps from PET-MAD (96 atoms): 1,365 s on 4 vCPUs (AMD EPYC).", "r²SCAN+rVV10 single points in our DFT code, with a search for lower electronic states and Bader charges (96 atoms): 731 s on 8 vCPUs (AMD EPYC).", "the phases, bands and saddle relaxed again in r²SCAN, in our DFT code, with steps from PET-MAD (96 atoms): 1,021 s on 4 vCPUs (AMD EPYC).", "r²SCAN single points in our DFT code, with a search for lower electronic states (96 atoms): 329 s on 8 vCPUs (AMD EPYC).", "the phases, bands and saddle relaxed again in PBEsol, in our DFT code, with steps from PET-MAD (96 atoms): 1,004 s on 4 vCPUs (AMD EPYC).", "PBEsol single points in our DFT code, with a search for lower electronic states (96 atoms): 233 s on 8 vCPUs (AMD EPYC).", "the phases, bands and saddle relaxed again in LDA, in our DFT code, with steps from PET-MAD (96 atoms): 1,010 s on 4 vCPUs (AMD EPYC).", "LDA single points in our DFT code, with a search for lower electronic states (96 atoms): 196 s on 8 vCPUs (AMD EPYC).", "HSE06 single points in our DFT code, with a search for lower electronic states (96 atoms): 89 s on one H100."]}